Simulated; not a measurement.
{"molecule": "PtO2", "what": "The cross section and rate for the ionisation of platinum dioxide by electrons, with its polarisability, in the gas", "formula": "O2Pt", "about": "Each species is calculated as one molecule in vacuum, in its lowest form found. Molecules are chosen to fill series, and some have never been made.", "series": ["The ions of MO2, in the gas", "The ions of PtOₙ, in the gas"], "method": {"structure": "The lowest form found of the neutral, a singlet, from starts that the learned potential OrbMol-v2 proposed. It was relaxed in ωB97X-D3(BJ), in PySCF.", "cross_section": "The binary-encounter-Bethe (BEB) model of Kim and Rudd (Phys. Rev. A 50, 3954), a formula with no fitted constant, on the binding and kinetic energies of Hartree–Fock orbitals from PySCF 2.15.1. Those are in def2-TZVP. The level with the largest share (99%) of the orbital that ωB97X-D3(BJ)'s ion lacks is moved to ωB97M-V's vertical ionisation energy, as is any that lies above that, and the others keep Hartree–Fock's energies, which are often too deep. The rates depend strongly on those levels, so they're rougher than the peak. It's the total over all the ions that a collision gives, but leaves out excitation followed by autoionisation. Orbitals of like energies are listed together. Atoms beyond Ne have that basis uncontracted, and SBKJC core potentials, after Huo and Kim (Chem. Phys. Lett. 319, 576). Ionisation from those cores is left out.", "on_G₀W₀'s_levels": "The same sum, on ωB97X-D3(BJ)'s orbitals in that basis, with their binding energies from PySCF's G₀W₀ (density-fitted, by analytic continuation), and with no level moved. Each estimates a band of the photoelectron spectrum, without spin–orbit coupling, though beyond about 20 eV a real band often breaks up into satellites. Levels that DFT puts deeper than 40 eV only keep DFT's energies, and are marked so. A level's make-up is Löwdin's, in the free atoms' orbitals.", "dipole_and_polarisability": "ωB97M-V without its VV10 term, in PySCF, with all electrons in x2c-TZVPPall and diffuse functions. The polarisability is the electronic part alone, from the dipole in small static fields."}, "checks_against_measurements": ["On 1 measured peak cross section of a transition metal's compound, BEB on Hartree–Fock's levels is off by 0.30 Å² (2.0%), but that is too few to judge. BEB on G₀W₀'s levels is off by 9.7%.", "The rates, and the cross sections away from the peak, aren't checked.", "On 23 measured first photoelectron bands of transition metals' compounds (mostly closed shells), G₀W₀ is off by a mean of 0.25 eV (2.6%) and at most 0.7 eV, which passes the limit of 5% that was set beforehand. Their deeper levels aren't checked.", "On 16 measured polarisabilities (of hydrides, halides, three metallocenes and OsO4), ωB97M-V is off by a mean of 0.31 Å³ (3.6%), which passes the limit of 6% that was set beforehand, as do its trends. It had no case like this one, so this counts as unchecked."], "doubts": ["Some of these results are doubtful; see the notes after them."], "vertical_ionisation_energy_eV": {"ωB97M-V": 11.36, "PBE0-D3(BJ)": 11.34, "r²SCAN-D4": 11.4, "B2GP-PLYP-D3(BJ)": 13.06, "CCSD(T)": 11.96}, "Hartree–Fock_orbitals_[binding_eV,kinetic_eV,electrons]": [[12.4, 44.6, 2, "moved to the ionisation energy"], [13.7, 57.1, 4], [15.7, 73.1, 2], [16.2, 68.1, 4], [18.1, 55.2, 4], [21.0, 69.9, 2], [35.1, 86.1, 2], [37.7, 76.7, 2], [76.3, 64.5, 6], [126.8, 49.6, 2], [562.6, 794.8, 4]], "BEB_cross_section_Å²": {"12 eV": 0.0498, "15 eV": 0.407, "20 eV": 1.59, "30 eV": 3.8, "50 eV": 5.92, "70 eV": 6.65, "100 eV": 6.86, "200 eV": 5.97, "500 eV": 3.8, "1000 eV": 2.38}, "its_peak": {"eV": 96, "Å²": 6.86}, "BEB_rate_coefficient_for_Maxwellian_electrons_m³_per_s": {"kT = 2 eV": {"value": 6e-17, "with_the_methods'_highest_and_lowest_ionisation_energies": [3.5e-17, 6.1e-17]}, "kT = 3 eV": {"value": 6.7e-16, "with_the_methods'_highest_and_lowest_ionisation_energies": [4.8e-16, 6.7e-16]}, "kT = 5 eV": {"value": 5.7e-15, "with_the_methods'_highest_and_lowest_ionisation_energies": [4.7e-15, 5.7e-15]}, "kT = 10 eV": {"value": 3.7e-14, "with_the_methods'_highest_and_lowest_ionisation_energies": [3.3e-14, 3.7e-14]}}, "on_G₀W₀'s_levels": {"G₀W₀_levels_[binding_eV,kinetic_eV,electrons,make-up]": [[11.3, 41.1, 2, "42% Pt 6s, 32% Pt 5d"], [13.3, 61.1, 4, "98% O 2p"], [13.3, 66.3, 4, "100% Pt 5d"], [13.5, 74.1, 2, "96% O 2p"], [16.6, 57.7, 4, "54% Pt 5d, 45% O 2p"], [17.6, 70.9, 2, "54% O 2p, 27% Pt 5d"], [29.4, 87.8, 2, "97% O 2s"], [31.6, 77.6, 2, "71% O 2s"], [67.2, 65.2, 4, "100% Pt 5p", "DFT's"], [69.1, 64.1, 2, "97% Pt 5p", "DFT's"], [113.9, 50.5, 2, "98% Pt 5s", "DFT's"], [525.9, 793.9, 4, "100% O 1s", "DFT's"]], "BEB_cross_section_Å²": {"12 eV": 0.0564, "15 eV": 0.675, "20 eV": 2.32, "30 eV": 4.84, "50 eV": 7.16, "70 eV": 7.9, "100 eV": 8.05, "200 eV": 6.91, "500 eV": 4.34, "1000 eV": 2.71}, "its_peak": {"eV": 91, "Å²": 8.07}, "BEB_rate_coefficient_for_Maxwellian_electrons_m³_per_s": {"kT = 2 eV": 9e-17, "kT = 3 eV": 9.8e-16, "kT = 5 eV": 7.9e-15, "kT = 10 eV": 4.7e-14}, "agreement": "Its first level, at 11.32 eV, is 1% above ωB97M-V's vertical ionisation energy without its spin–orbit shift. Its peak is 18% above that on Hartree–Fock's levels, and its rate at kT = 3 eV is 46% above theirs."}, "in_ωB97M-V": {"dipole_moment_D": 0.0, "mean_polarisability_Å³": 6.04}, "atoms_in_ωB97X-D3(BJ)_Å": "Pt 0.000 0.000 0.000; O 1.575 -0.144 0.578; O -1.575 0.145 -0.578", "notes_on_the_results": {"doubts": ["ωB97M-V is 0.60 eV from CCSD(T) for the vertical ionisation energy, so the main value is unsure.", "The double hybrid lies 1.65 eV outside the other functionals' range for the vertical ionisation energy. Either side may be wrong, as where one determinant describes a species badly.", "In ωB97M-V, PtO2⁺ at the neutral's structure is a mixture of spins (⟨S²⟩ is 1.47, against 0.75 for a pure doublet), and no energy is corrected for that."]}, "run_times": ["ωB97X-D3(BJ) relaxations of a neutral species, with its vibrations, and its single points in four functionals and with spin–orbit coupling, and its ions at that structure, its Hartree–Fock orbitals and its dipole in small fields, in PySCF (3 atoms): 517 s on 4 vCPUs (AMD EPYC).", "a repeat of a neutral's Hartree–Fock orbitals, in PySCF (3 atoms): 7 s on 16 vCPUs (AMD EPYC).", "ωB97X-D3(BJ) single points of a neutral and its cation, with the neutral's Hartree–Fock orbitals and G0W0 levels, in PySCF (3 atoms): 28 s on 4 vCPUs (AMD EPYC)."]}